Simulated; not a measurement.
{"formula": "Fe3F8·2H2O", "space_group": "P-1", "property": "orbital make-up of the electronic states", "method": {"name": "r²SCAN+U (U = 2.5 eV on Fe), with Löwdin's projections of the states", "program": "our DFT code", "known_error": "In our tests on eleven compounds of Cr to Ni, VASP's U, which acts on other orbitals than our DFT code's, gave the d states 1 to 9 points more of the valence edge, in one made the lowest empty state another band's, and moved the d states' centre up by up to 0.4 eV and the anion's p down by up to 0.6 in the five where those were compared, while another choice of orbitals often changes a share by 10 to 60% of itself."}, "notes": ["Our DFT code projects the states on free atoms' orbitals, made orthogonal by Löwdin's method, and our own script averages over energy, so counts and shares are approximate.", "A shell's centre is the mean energy of the middle 80% of its filled states, over all its element's atoms, and its marks are the means around their 10% and 90% points. Its count includes its share of the bonds, so a formally empty shell has one too.", "What a shell has below the lowest energy that is counted, as in the 2s bands of N, O and F, is left out, so its count can be short.", "Energies are from the valence-band top, and states are counted down to −12 eV. A shell may have gaps between its marks, so its centre is a mean and needn't be a level. Weight in a distant band can pull a mark far out, and the centre too.", "The U lowers the filled states of the shell that it acts on and raises the empty ones, so these figures depend on its size.", "The shares of the highest filled and the lowest empty state are means over any states that are degenerate with them. Those within 0.3 eV can differ, since a flatter band nearby can outweigh that state.", "Most metals' empty p shells aren't projected on, so their neighbours' counts and shares take in part of that weight.", "The remaining notes are on the crystal's structure and ground state.", "The crystal's structure is within 0.1 Å of space group C2/m.", "In our tests on five chlorides and bromides, the gap in r²SCAN with a U was up to 1.5 eV too narrow. We have tested no fluoride, whose gap may be several eV too narrow.", "r²SCAN+U can choose the wrong magnetic order, or give one to a crystal that really has none.", "With a U, an order of the d orbitals can distort a crystal far more than it really does."], "caution": "The crystal's structure or ground state is in some doubt; see the notes after the results.", "values": {"filled_shells": {"Fe 3d": {"electrons_per_atom": 5.7, "centre_eV": -6.45, "lower_mark_eV": -9.4, "upper_mark_eV": -1.7}, "O 2p": {"electrons_per_atom": 5.1, "centre_eV": -5.63, "lower_mark_eV": -9.1, "upper_mark_eV": -3.0}, "H 1s": {"electrons_per_atom": 0.3, "centre_eV": -8.72, "lower_mark_eV": -9.3, "upper_mark_eV": -6.3}, "F 2p": {"electrons_per_atom": 5.7, "centre_eV": -5.38, "lower_mark_eV": -7.8, "upper_mark_eV": -4.0}}, "shares_within_0.3_eV_of_the_valence_band_top_percent": {"Fe 3d": 95, "F 2p": 3, "H 1s": 1}, "shares_within_0.3_eV_of_the_conduction_band_bottom_percent": {"Fe 3d": 92, "F 2p": 7}, "shares_of_the_highest_filled_state_percent": {"Fe 3d": 94, "F 2p": 4}, "shares_of_the_lowest_empty_state_percent": {"Fe 3d": 92, "F 2p": 8}, "other_spins_edge_below_the_valence_band_top_eV": 1.56, "other_spins_edge_above_the_conduction_band_bottom_eV": 0.01, "top_and_bottom_have_opposite_spins": false}, "structure": {"cell": {"a": 5.297, "b": 5.3, "c": 7.389, "alpha": 71.39, "beta": 71.06, "gamma": 89.12}, "sites": [["Fe", "1a", 0, 0, 0], ["Fe", "1e", 0.5, 0.5, 0], ["Fe", "1f", 0.5, 0, 0.5], ["O", "2i", 0.2507, 0.7531, 0.4428], ["H", "2i", 0.1084, 0.8192, 0.3895], ["H", "2i", 0.3149, 0.6068, 0.3929], ["F", "2i", 0.1636, 0.0643, 0.7126], ["F", "2i", 0.1728, 0.6738, 0.0612], ["F", "2i", 0.3035, 0.1938, 0.0023], ["F", "2i", 0.4347, 0.3437, 0.2873]], "relaxed_in": "r²SCAN+U (U = 2.5 eV on Fe)", "starting_structure": "a measured one from the Crystallography Open Database"}, "ground_state": {"method": "r²SCAN+U", "program": "our DFT code", "energy_above_hull_meV_per_atom": 0, "magnetic_order": "ferrimagnetic", "kind_of_order_is_decided_in_this_method": false}, "notes_on_the_results": {"notes": ["The remaining notes are on the crystal's structure and ground state.", "The crystal's relaxation began in space group C2/m with 17 atoms in the primitive cell, and didn't keep that symmetry.", "The magnetic order is undecided, since the lowest states are too close to rank with confidence.", "The electrons with a U may settle in several states, and this is the lowest that a search found in this cell."]}, "run_times": {"this_property": ["Our DFT code, r²SCAN+U single point with density of states (17 atoms, 180 k-points, 1,089-point k-mesh for the density of states, spin-polarised): 1.7 min on 16 vCPUs (AMD EPYC)."]}}